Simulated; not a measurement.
{"formula": "CuP10", "space_group": "P-1", "property": "spin–orbit splittings at the band edges", "method": {"name": "r²SCAN with spin–orbit coupling", "program": "dft", "known_error": "In our tests on 11 semiconductors with no atom heavier than tellurium, r²SCAN's split-off energies were typically 5% under the measured ones (in Carrier and Wei, arXiv:cond-mat/0403409), while its gaps are usually too narrow, and its spin splittings have had only one test against measurement (Sakano et al., arXiv:1205.3005)."}, "notes": ["The bands, and so the gap, were made self-consistent with spin–orbit coupling, with no atom moved.", "The crystal has an inversion, which with time reversal keeps every level twofold, so no band's spins are split.", "Coordinates of k are in the reciprocal axes of the conventional cell.", "The remaining notes are on the crystal's structure and ground state.", "The gap in r²SCAN+rVV10 is typically 20 to 30% too narrow, by our tests."], "structure": {"cell": {"a": 7.114, "b": 11.495, "c": 11.83, "alpha": 68.08, "beta": 83.5, "gamma": 84.02}, "sites": [["Cu", "2i", 0.2294, 0.1176, 0.468], ["Cu", "2i", 0.2262, 0.823, 0.7524], ["P", "2i", 0.0542, 0.3203, 0.9201], ["P", "2i", 0.0547, 0.5482, 0.6916], ["P", "2i", 0.0619, 0.8305, 0.462], ["P", "2i", 0.0672, 0.1018, 0.2005], ["P", "2i", 0.1626, 0.8968, 0.2638], ["P", "2i", 0.1672, 0.6307, 0.5004], ["P", "2i", 0.1725, 0.1276, 0.0086], ["P", "2i", 0.1848, 0.355, 0.7338], ["P", "2i", 0.2258, 0.4393, 0.9776], ["P", "2i", 0.2491, 0.2044, 0.259], ["P", "2i", 0.2504, 0.9054, 0.5453], ["P", "2i", 0.239, 0.6117, 0.795], ["P", "2i", 0.4796, 0.4271, 0.2918], ["P", "2i", 0.4892, 0.6497, 0.0567], ["P", "2i", 0.4766, 0.9063, 0.2677], ["P", "2i", 0.4881, 0.1594, 0.5327], ["P", "2i", 0.4794, 0.6381, 0.5127], ["P", "2i", 0.4849, 0.1471, 0.0131], ["P", "2i", 0.4925, 0.8862, 0.7923], ["P", "2i", 0.5002, 0.6278, 0.2487]], "relaxed_in": "r²SCAN+rVV10", "starting_structure": "a calculated one from the Materials Project"}, "values": {"r²SCAN_gap_without_the_coupling_eV": 1.16, "r²SCAN_gap_with_the_coupling_eV": 1.16, "valence_top_at": "zone-boundary point k = (0, 0, 0.5)", "conduction_bottom_at": "near k = (0.35, 0.12, −0.37)", "valence_spin_splitting_meV": 0, "valence_spin_splitting_coefficient_α_eV_Å": 0, "conduction_spin_splitting_meV": 0, "conduction_spin_splitting_coefficient_α_eV_Å": 0}, "ground_state": {"method": "r²SCAN+rVV10", "program": "dft", "energy_above_hull_meV_per_atom": 0, "magnetic_order": "none"}, "notes_on_the_results": {"notes": ["Without the coupling, neither edge is a threefold level that lies clear of the other bands, so no split-off energy is given."]}, "run_times": {"this_property": ["r²SCAN single point, 2 runs (44 atoms): 15 s (12 k-points) and 27 s (54 k-points) on 16 vCPUs (AMD EPYC).", "r²SCAN single point with band energies, 3 runs (44 atoms, 12 k-points): from 28 s (bands at 45 k-points) to 51 s (bands at 84 k-points) on 16 vCPUs (AMD EPYC), summing to 1.9 min.", "r²SCAN+SOC single point with band energies (44 atoms, 12 k-points, with a search for the band edges over many further k-points): 49 s on 16 vCPUs (AMD EPYC).", "Together these used 54 vCPU-minutes."]}}